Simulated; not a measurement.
{"formula": "Hf5Fe4Ru", "space_group": "P4/mmm", "property": "magnetic ordering temperature, exchange couplings and magnons", "method": {"name": "r²SCAN linear response, with a classical Monte Carlo", "program": "The DFT code and UppASD 6.0.2"}, "notes": ["The spins are turned slightly, with all the electrons free to relax, and the energy is mapped on E = −Σ J e·e over pairs of unit vectors, so a positive J favours parallel spins.", "The Curie–Weiss temperature is much rougher than an ordering temperature, and can have the wrong sign where couplings compete.", "A coupling's neighbours are the number of such pairs that an atom of its first site has, on average.", "An element's sites are numbered as they come in the structure.", "The values leave out spin–orbit coupling.", "The remaining notes are on the crystal's structure and ground state.", "r²SCAN puts the magnetic metals Cr, Fe and Co too low in energy beside many of their compounds, so one that has been made can seem unstable, most of all where that element is among its competing phases.", "r²SCAN can give a metal moments that are too large, or that the real one lacks, and can choose the wrong order."], "caution": "Some of these results are doubtful; see the notes after them.", "structure": {"cell": {"a": 3.169, "c": 15.673}, "sites": [["Hf", "1a", 0, 0, 0], ["Hf", "2g", 0, 0, 0.1977], ["Hf", "2g", 0, 0, 0.3954], ["Fe", "2h", 0.5, 0.5, 0.0992], ["Fe", "2h", 0.5, 0.5, 0.2975], ["Ru", "1d", 0.5, 0.5, 0.5]], "relaxed_in": "r²SCAN", "starting_structure": "a calculated one from the Alexandria database"}, "values": {"neel_temperature_K": 385, "mean_field_temperature_K": 490, "curie_weiss_temperature_K": 137, "model_keeps_the_order": true, "magnon_bandwidth_meV": 351, "fastest_magnon_speed_km_per_s": 66, "mean_spins_by_hirshfeld_partitioning_μB": {"Fe1": 1.05, "Fe2": 0.96}, "chief_couplings": [{"pair": "Fe1–Fe1", "distance_Å": 3.11, "neighbours": 1, "spins": "opposed", "J_meV": 1.9}, {"pair": "Fe1–Fe1", "distance_Å": 3.17, "neighbours": 4, "spins": "parallel", "J_meV": 15.4}, {"pair": "Fe1–Fe1", "distance_Å": 5.45, "neighbours": 4, "spins": "opposed", "J_meV": -3.6}, {"pair": "Fe1–Fe1", "distance_Å": 6.34, "neighbours": 4, "spins": "parallel", "J_meV": 7.3}, {"pair": "Fe1–Fe2", "distance_Å": 3.11, "neighbours": 1, "spins": "opposed", "J_meV": 3.8}, {"pair": "Fe1–Fe2", "distance_Å": 4.44, "neighbours": 4, "spins": "opposed", "J_meV": -3.8}, {"pair": "Fe1–Fe2", "distance_Å": 5.45, "neighbours": 4, "spins": "opposed", "J_meV": -3.5}, {"pair": "Fe2–Fe2", "distance_Å": 3.17, "neighbours": 4, "spins": "parallel", "J_meV": 14.7}, {"pair": "Fe2–Fe2", "distance_Å": 6.34, "neighbours": 4, "spins": "parallel", "J_meV": 7.8}, {"pair": "Fe2–Fe2", "distance_Å": 6.34, "neighbours": 1, "spins": "opposed", "J_meV": 0.0}]}, "ground_state": {"method": "r²SCAN", "program": "dft", "energy_above_hull_meV_per_atom": 52, "magnetic_order": "antiferromagnetic"}, "notes_on_the_results": {"notes": ["In this calculation it is a metal. The moment on Hf3 (0.22 μB) counts as induced, and not as a spin. Induced moments are by Hirshfeld's partitioning. The spins of Fe1 and Fe2 are given the atoms' own moments, by Hirshfeld's partitioning, since the DFT code's figure for the moment that turns with each is much smaller, or of the other sign. The magnons depend on that choice, and are rough.", "All of one atom's couplings add up to: Fe1 +137, Fe2 +109 meV. In such a sum each counts as positive where it favours this order. The model fades them out between 12 and 24 Å, and each sum is of the faded ones, though the chief couplings are given whole. In the model, parallel spins lie 43 meV per spin above this order, with the structure held.", "In the model this order is stable against every small turn, so no spiral, canting or other order lies lower.", "Moments this small change their size as they turn, which the model leaves out, so the temperatures may be wrong by a factor of two or more.", "The magnons are from linear spin-wave theory without anisotropy. The long waves' speed in the slowest direction couldn't be settled. The higher magnons would be broadened by the electrons' spin flips. The model holds these small moments at a fixed size, so its magnons may be far off.", "The response is on a k-mesh of 648 points, with a smearing of 0.1 eV.", "A metal's distant couplings converge slowly. In our test on 142 metals of up to 16 atoms, by the force theorem, a k-mesh 1.5 times as fine, with the couplings faded out by 36 Å, changed the mean-field temperature by a median 1%. It changed those stiffnesses and magnon speeds that we would give as values by a median 3%, and one in ten by over 14%, and it reversed the order's stability against small turns in 9 of the metals."]}, "run_times": {"this_property": ["r²SCAN single point (10 atoms, 98 k-points, spin-polarised, light settings): 22 s on 4 vCPUs (AMD EPYC).", "r²SCAN single point with exchange couplings (10 atoms, 648 k-points, spin-polarised): 16 min on 16 vCPUs (Intel Xeon).", "UppASD, classical Heisenberg Monte Carlo temperature scan with the model's ground state and spin waves (4 spins and 2,958 couplings per cell, supercells of some thousands of spins): 9.8 min on 4 vCPUs (AMD EPYC).", "Together these used 4.8 vCPU-hours."]}}